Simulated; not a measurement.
{"material": "amorphous Mo₇₆Fe₁₅N₉", "nominal_atomic_percent": {"Fe": 15.0, "Mo": 76.0, "N": 9.0}, "how_its_cells_were_made": "The learned potential PET-OMat-S 1.0 cooled 6 melts of about 100 atoms (starting temperature 3100 to 3500 K) at 69 to 230 K/ps, with its pressure corrected to DFT's, to 45% of their starting temperature, and then to 300 K in a few ps. VASP, in r²SCAN at one k-point, with collinear spin from a ferromagnetic start, then relaxed each glass's atoms and volume at 0 K. Springs keep nitrogen atoms from pairing while a cell is hot, so a real melt might lose that nitrogen as gas. So fast a quench leaves more disorder than a real glass has, and the composition may really crystallise or unmix.", "cell": "Number 1 of 6. One cell's values scatter about the glass's.", "atoms_in_the_cell": {"Fe": 15, "Mo": 74, "N": 8}, "structure": {"method": "A learned potential's quench, relaxed in r²SCAN by VASP.", "cubic_cell_side_angstrom": 11.221, "positions_angstrom": {"Fe": [[0.84, 2.76, 0.09], [2.74, 9.23, 0.5], [7.17, 8.19, 2.93], [3.52, 5.9, 7.83], [10.49, 6.75, 3.06], [5.1, 7.81, 7.9], [9.57, 2.16, 2.72], [9.17, 9.22, 2.41], [9.03, 4.06, 8.95], [10.63, 0.86, 9.59], [6.44, 7.08, 0.93], [7.34, 6.78, 5.06], [2.92, 8.25, 2.9], [6.5, 3.85, 8.75], [7.73, 0.62, 10.68]], "Mo": [[2.86, 1.53, 4.32], [10.84, 8.55, 7.27], [2.99, 0.56, 6.84], [5.05, 2.17, 2.52], [0.63, 10.85, 5.41], [9.35, 2.51, 11.16], [7.76, 8.71, 6.99], [0.69, 1.1, 2.26], [0.58, 4.09, 9.11], [2.98, 11.1, 2.22], [7.7, 5.22, 10.79], [5.15, 10.25, 6.8], [11.18, 4.2, 2.2], [6.61, 10.29, 8.97], [7.56, 3.78, 6.33], [3.16, 6.73, 5.5], [7.37, 10.04, 4.57], [9.86, 10.84, 0.72], [5.03, 2.49, 5.9], [9.36, 1.86, 5.6], [0.98, 10.53, 8.33], [9.76, 6.51, 5.85], [2.3, 4.85, 11.2], [9.79, 6.64, 8.91], [7.4, 0.26, 2.08], [7.5, 6.01, 7.71], [6.35, 4.38, 3.85], [0.35, 2.61, 4.46], [7.31, 1.95, 4.03], [4.83, 4.47, 1.36], [0.54, 9.52, 2.31], [1.0, 7.09, 0.91], [9.5, 10.86, 7.09], [2.74, 7.41, 9.73], [3.62, 10.55, 9.44], [8.29, 1.74, 8.61], [5.01, 8.63, 10.51], [3.8, 3.9, 9.28], [5.23, 8.38, 5.09], [10.39, 4.27, 6.85], [5.15, 0.2, 4.33], [5.32, 5.42, 6.2], [0.98, 7.94, 4.86], [1.04, 6.32, 7.43], [2.71, 8.84, 7.12], [7.76, 3.51, 1.73], [3.7, 4.22, 4.35], [5.07, 9.45, 2.32], [5.11, 6.56, 3.26], [10.33, 5.03, 11.21], [0.78, 5.15, 4.83], [2.47, 3.1, 2.24], [9.31, 7.71, 0.48], [6.26, 2.66, 10.98], [9.76, 0.02, 3.77], [5.21, 0.06, 0.24], [3.49, 1.99, 0.07], [2.28, 3.61, 6.59], [5.16, 1.47, 8.74], [2.12, 1.83, 9.04], [9.17, 9.78, 9.46], [3.87, 6.94, 0.93], [0.32, 8.91, 10.33], [1.47, 0.03, 11.08], [7.28, 9.5, 0.47], [3.02, 9.87, 4.67], [2.33, 5.77, 2.79], [9.71, 8.84, 4.78], [9.23, 4.33, 4.15], [5.36, 5.88, 9.87], [8.18, 5.98, 2.41], [7.11, 0.65, 6.49], [7.37, 7.69, 9.64], [0.09, 1.82, 7.32]], "N": [[10.85, 6.93, 10.62], [6.55, 2.39, 7.49], [10.97, 1.24, 0.36], [3.67, 2.45, 7.62], [2.08, 5.49, 9.19], [1.1, 7.6, 2.87], [1.44, 1.55, 5.83], [1.28, 8.35, 8.55]]}}, "density": {"method": "The volume that VASP's r²SCAN gave after the learned potential's quench.", "known_error": "Against 31 measured amorphous metals it was 3% high on average, and its root-mean-square error in a change was 9%.", "g_per_cm3": 9.46}}